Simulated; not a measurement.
{"formula": "MnGa2SeS3", "space_group": "P1", "property": "lattice thermal conductivity", "of": {"temperature_K": 600}, "method": {"name": "the phonons' Boltzmann equation with three-phonon, four-phonon and isotope scattering but none by spins, and wave-like tunnelling between branches, on forces from r²SCAN", "program": "The DFT code, phono3py 4.13 and FourPhonon 1.3, with our own scripts for the force constants", "known_error": "In our test of r²SCAN near 300 K on 44 crystals that are bonded in three dimensions, it lay typically 13% above single crystals' measured values and 50% above polycrystals', and one in ten was off by a factor of 2. None of those was a metal or a magnet, or held hydrogen."}, "notes": ["Se and S are ordered here on sites with like surroundings, over which a real sample may mix them at random. The conductivity is the ordered model's. Scattering by disorder is left out, so the disordered alloy's may be several times lower, above all where it mixes unlike masses.", "The conductivity is a mean over directions, for the perfect lattice as it is at 0 K, whether or not that survives to this temperature.", "The force constants were fitted to the forces in 142 randomly displaced supercells, with Born charges found by perturbation theory with PBEsol+U, on the crystal as relaxed in that, with a U of 3.9 eV on Mn.", "The forces are those of the antiferromagnetic state that was calculated, at 0 K. Heat that the spins carry is left out, and so is their scattering of phonons. That scattering would lower the lattice's part, above all where the spins are disordered. In our test at 300 K, MnF₂, MnO and MnTe, and NiO and Fe₂O₃ with a U, came out at 0.7 to 1.4 times their measured conductivities, but Cr₂O₃ at 3.4 times.", "The strongest bonds set the cubic forces' share, which says little of a loosely held atom.", "The carriers' medians are weighted by the heat that each mode carries, and that of the free path needn't be the product of the other two. These medians follow whichever modes still carry the heat, so more scattering can raise them.", "Branches are counted from the lowest at each wavevector.", "The phonons' mesh has 1,573 wavevectors, and a listed mode's share of the heat is that of all its equivalent wavevectors together. The modes nearest Γ also stand for the longer waves that the mesh misses, so their shares, and those of the lowest frequencies, depend on the mesh. The four-phonon rates are sampled at random, so the lifetime and share of a mode that is scattered mostly that way can be far off.", "Tunnelling between branches is in the conductivity, and is left out of the shares of the heat and of the medians.", "An element's sites are numbered in the order in which the structure lists them.", "The heat capacity and the diffusivity too are the vibrations' alone.", "Wavevectors q are in the reciprocal axes of the conventional cell.", "The remaining notes are on the crystal's structure and ground state.", "r²SCAN can choose the wrong magnetic order, or give one to a crystal that really has none."], "caution": "The crystal's structure or ground state is in some doubt; see the notes after the results.", "values": {"conductivity_W_per_m_K": 4.2, "conductivity_by_axis_W_per_m_K": {"a": 3.6, "b": 3.7, "c": 4.8}, "principal_conductivities_W_per_m_K": [3.5, 3.7, 5.4], "isotopically_pure_conductivity_W_per_m_K": 4.2, "conductivity_in_100_nm_grains_W_per_m_K": 2.6, "conductivity_by_axis_within_one_100_nm_grain_W_per_m_K": {"a": 2.2, "b": 2.3, "c": 3.0}, "frequency_below_which_heat_is_carried_in_100_nm_grains_cm-1": {"50%": 51, "90%": 90}, "percent_of_heat_by_the_lowest_three_branches_in_100_nm_grains": 88, "lattice_thermal_diffusivity_mm2_per_s": 2.4, "isochoric_heat_capacity_MJ_per_m3_K": 1.78, "heat_carriers": {"median_free_path_nm": 53, "median_speed_km_per_s": 2.5, "median_lifetime_ps": 20, "percent_of_heat_capacity_that_carries_half_the_heat": 0.91}, "frequency_below_which_heat_is_carried_cm-1": {"50%": 43, "90%": 76}, "percent_of_heat_by_frequency_cm-1": {"0 to 20": 13, "20 to 30": 18, "30 to 40": 13, "40 to 50": 18, "50 to 60": 15, "60 to 70": 10, "70 to 80": 4, "80 to 90": 2, "90 to 100": 2, "over 100": 5}, "percent_of_heat_by_branch": {"1": 34, "2": 31, "3": 26, "4": 2, "5": 2, "6": 2, "7 to 21": 3}, "modes_that_carry_the_most_heat": [{"branch": 3, "at": "q = (0, 1/11, 0)", "equivalent_wavevectors": 2, "frequency_cm-1": 26, "speed_km_per_s": 4.2, "lifetime_ps": 55, "percent_of_heat": 1.5}, {"branch": 3, "at": "q = (1/13, 0, 0)", "equivalent_wavevectors": 2, "frequency_cm-1": 23, "speed_km_per_s": 4.3, "lifetime_ps": 60, "percent_of_heat": 1.5}, {"branch": 3, "at": "q = (0, 0, 1/11)", "equivalent_wavevectors": 2, "frequency_cm-1": 24, "speed_km_per_s": 4.1, "lifetime_ps": 65, "percent_of_heat": 1.5}, {"branch": 1, "at": "q = (1/13, 0, 0)", "equivalent_wavevectors": 2, "frequency_cm-1": 11, "speed_km_per_s": 2.7, "lifetime_ps": 150, "percent_of_heat": 1.5}, {"branch": 1, "at": "q = (0, 1/11, 0)", "equivalent_wavevectors": 2, "frequency_cm-1": 13, "speed_km_per_s": 2.9, "lifetime_ps": 93, "percent_of_heat": 1.2}, {"branch": 2, "at": "q = (1/13, 0, 0)", "equivalent_wavevectors": 2, "frequency_cm-1": 15, "speed_km_per_s": 2.9, "lifetime_ps": 100, "percent_of_heat": 1.2}, {"branch": 1, "at": "q = (0, 1/11, −1/11)", "equivalent_wavevectors": 2, "frequency_cm-1": 13, "speed_km_per_s": 2.5, "lifetime_ps": 120, "percent_of_heat": 1.2}, {"branch": 3, "at": "q = (0, 1/11, −1/11)", "equivalent_wavevectors": 2, "frequency_cm-1": 28, "speed_km_per_s": 4.5, "lifetime_ps": 36, "percent_of_heat": 1.2}], "heat_capacity_weighted_anharmonic_linewidth_percent_of_frequency": 2.5, "cubic_forces_at_classical_thermal_displacements_percent_of_harmonic": 27, "four_phonon_percent_of_heat_carrying_phonons_scattering": 15, "tunnelling_percent_of_conductivity": 3}, "structure": {"cell": {"a": 5.486, "b": 5.558, "c": 6.459, "alpha": 114.55, "beta": 114.6, "gamma": 90.58}, "sites": [["Mn", "1a", 0, 0, 0], ["Ga", "1a", 0.2323, 0.7448, 0.4866], ["Ga", "1a", 0.4854, 0.5056, 0.9913], ["Se", "1a", 0.6044, 0.1344, 0.7164], ["S", "1a", 0.1189, 0.6152, 0.7336], ["S", "1a", 0.3742, 0.3959, 0.2507], ["S", "1a", 0.8583, 0.8654, 0.2509]], "relaxed_in": "r²SCAN", "starting_structure": "a calculated one from the Open Quantum Materials Database"}, "ground_state": {"method": "r²SCAN", "program": "dft", "energy_above_hull_meV_per_atom": 3, "magnetic_order": "antiferromagnetic"}, "notes_on_the_results": {"notes": ["The direction of the lowest principal value lies 29° from a.", "The conductivity would be 18% higher without four-phonon scattering, and unchanged in the relaxation-time approximation.", "Our own correction for the longest sound waves, which phono3py's mesh samples poorly, gives 11% of the conductivity.", "The grains' walls are taken to scatter every phonon. The conductivity in grains includes 0.12 W/(m K) of tunnelling, which was calculated again with the walls' scattering added to the modes' widths. The values by axis within one grain include tunnelling.", "By the fitted force constants, the lowest optical mode at Γ is 90 cm⁻¹, with 35% of its kinetic energy on Se, 26% on Mn, 19% on Ga and 19% on S; and the lowest mode of the waves that double the cell, at q = (0, 1/2, 1/2), is 46 cm⁻¹, with 39% of its kinetic energy on Ga (22% on Ga1 and 17% on Ga2), 28% on Se, 18% on S and 15% on Mn. A mode can be low because its atoms are heavy, so these shares needn't show which atom is held most loosely.", "A separate calculation of its harmonic spectrum, by frozen waves, found no imaginary mode at its own wavevectors.", "The remaining notes are on the crystal's structure and ground state.", "Without a U, the gap in r²SCAN of a compound with moments on an open d shell can be several times too narrow."]}, "run_times": {"this_property": ["Drawing of randomly displaced supercells: 2 s on 4 vCPUs (AMD EPYC).", "r²SCAN single point, 146 runs (spin-polarised): from 14 s (42 atoms, 6 k-points) to 66 s (70 atoms, 12 k-points) on 16 vCPUs (AMD EPYC), summing to 74 min.", "PBEsol+U single point (14 atoms, 32 k-points, spin-polarised): 17 s on 4 vCPUs (AMD EPYC).", "PBEsol+U single point (14 atoms, 140 k-points, spin-polarised): 20 s on 16 vCPUs (AMD EPYC).", "PBEsol+U relaxation (14 atoms, 32 k-points, spin-polarised, 6 steps): 18 s on 16 vCPUs (AMD EPYC).", "PBEsol+U single point with band energies, 2 runs (14 atoms, 140 k-points, spin-polarised): 20 s (bands at 14 k-points) and 34 s (bands at 100 k-points) on 16 vCPUs (AMD EPYC).", "PBEsol+U DFPT permittivity and Born charges with their ground state (14 atoms, 60 k-points, further k-points of its own for the field's response, spin-polarised): 81 s on 16 vCPUs (AMD EPYC).", "phono3py and FourPhonon, phonon Boltzmann transport with three-phonon scattering and randomly sampled four-phonon processes, after a fit of force constants to given forces (7 atoms, 1,573 three-phonon q-points): 10 min on 16 vCPUs (AMD EPYC).", "Together these used 23 vCPU-hours."]}}